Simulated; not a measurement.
{"formula": "Mg8InGa5", "space_group": "I-4", "property": "optical response and colour of a metal", "method": {"name": "r²SCAN", "program": "dft", "known_error": "In our tests on 21 metals, its reflectance near 633 nm missed the measured one by 4 percentage points in the median, but by 19 to 28 in copper, TiN and AuAl₂, and in an earlier test by 38 in VN."}, "notes": ["The spectrum is that of independent particles, without local fields or spin–orbit coupling. The free electrons' damping isn't calculated, but taken as 0.1 eV. The transitions between bands are smeared by 0.1 eV, and their lifetimes, which would smooth peaks and dips, are left out.", "A reflectance is a flat surface's at normal incidence, and the colour is that of its mirror reflection in daylight. They and ε are means over polarisations. The film is free-standing and has that mean ε, and the sunlight is AM1.5G. The sphere is far smaller than the wavelength, and a value for a range is a mean over photon energy.", "The lowest plasmon is taken as the first energy at which ε₁ rises through zero with an ε₂ under 2, or under 5 if that zero is sharp. The strongest peak of energy loss can lie far higher. Over 8 eV ε₁ often grazes zero, so the plasmon can be many eV wide, and another zero could have counted. Its energy hasn't been tested against measurement."], "structure": {"cell": {"a": 8.282, "c": 8.503}, "sites": [["Mg", "8g", 0.073, 0.1792, 0.3362], ["Mg", "8g", 0.084, 0.3348, 0.9881], ["In", "2a", 0, 0, 0], ["Ga", "2c", 0, 0.5, 0.25], ["Ga", "8g", 0.1143, 0.2749, 0.6691]], "relaxed_in": "r²SCAN", "starting_structure": "a calculated one from the Alexandria database"}, "values": {"unscreened_plasma_energy_of_free_electrons_eV": 4.8, "least_unscreened_plasma_energy_over_polarisations_eV": 4.63, "polarisation_of_plasmon_and_onset": "none, as they are those of the mean ε", "lowest_plasmon_eV": 12.36, "interband_onset_eV": null, "reflectance_percent": {"450 nm": 82, "550 nm": 83, "633 nm": 83, "650 nm": 83}, "permittivity_at_633_nm": {"ε1": -31, "ε2": 21}, "interband_ε2": {"0.5 eV": 207, "0.75 eV": 120, "1 eV": 78, "1.25 eV": 55, "1.5 eV": 40, "2 eV": 19, "3 eV": 7.0, "5 eV": 1.7}, "plasmonic_quality_−ε1/ε2_at_633_nm": 1.5, "colour_CIELAB": {"L*": 93, "a*": 0, "b*": 1, "C*": 1}, "sunlight_absorbed_by_an_opaque_piece_percent": 17, "daylight_through_a_10_nm_film_percent": 17, "width_of_hyperbolic_range_eV": 0.0, "absorption_of_a_small_sphere_in_water_um2_per_um3": {"400 to 700 nm": 7.2, "700 to 1350 nm": 1.7}, "mean_interband_ε2_from_800_to_2500_nm": 91}, "ground_state": {"method": "r²SCAN", "program": "dft", "energy_above_hull_meV_per_atom": 121, "magnetic_order": "none"}, "notes_on_the_results": {"notes": ["The free electrons' plasma energy is 4.80 eV (4.6 across c and 5.1 along c). With the transitions between bands, the lowest plasmon lies at 12.36 eV, where the mean ε₁ rises through zero and ε₂, with the free electrons' part, is 0.12.", "The mean ε₂ of the transitions between bands is already over 1 at 0.3 eV, the lowest energy that is looked at, so no onset is given. A clear window, in which it stays under 1 just above the plasmon, is looked for only where the plasmon lies under 5 eV.", "The absorption of a small sphere of it in water has no strong, clear peak between 0.5 and 5 eV, but rises to 133 μm² per μm³ by 5 eV. The sphere's plasmon needs ε₁ near −3.5 and a small ε₂."]}, "run_times": {"this_property": ["r²SCAN single point with independent-particle optics (14 atoms, 6×6×6 k-mesh, 164 bands, k·p interpolation between the k-points): 4.5 min on 4 vCPUs (Intel Xeon)."]}}